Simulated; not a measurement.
{"formula": "LaCu2", "space_group": "P6/mmm", "property": "relaxed structure and ground state", "method": {"name": "LDA", "program": "dft", "in_general": "The crystal is relaxed with density functional theory in a plane-wave PAW code, using LDA, the local density approximation, with spin. DFT starts from a learned potential's guess (PET-MAD or PET-OMat) where that lies near the starting structure, and from the starting structure too where the guess goes far. A few collinear magnetic orders are tried wherever a moment survives, and the relaxation keeps the starting symmetry unless such an order lowers it. All this is at 0 K, for perfectly ordered crystals, without zero-point energy, spin–orbit coupling, a Hubbard U or long-range dispersion forces.", "caveats": ["Its PAW files were made for PBE, and in tests two programs' LDA formation energies typically differed by 0.01 eV per atom, and by 0.02 in oxides."]}, "structure": {"cell": {"a": 4.212, "c": 3.732}, "sites": [["La", "1a", 0, 0, 0], ["Cu", "2d", "1/3", "2/3", 0.5]], "relaxed_in": "LDA", "starting_structure": "a measured one from the Crystallography Open Database", "before_relaxation": {"space_group": "P6/mmm", "cell": {"a": 4.345, "c": 3.819}, "sites": [["La", "1a", 0, 0, 0], ["Cu", "2d", "1/3", "2/3", 0.5]]}}, "values": {"volume_Å3_per_atom": 19.11, "density_g_per_cm3": 7.7, "formation_energy_eV_per_atom": -0.152, "band_gap_eV": 0.0, "magnetic_order": "none"}, "measured": ["Measured at an unlisted temperature: a = 4.345 Å and c = 3.819 Å (Cirafici and Palenzona, Journal of the Less-Common Metals 53, 199, 1977; COD 1524225). The relaxed volume is 8.2% smaller."], "notes_on_the_results": {"notes": ["Relaxed LaCu₂: space group P6/mmm, 3 atoms in the primitive cell, 19.11 Å³ per atom, 7.70 g/cm³", "Neighbours: La has 12 Cu at 3.07 Å and 2 La at 3.73 Å. Cu has 3 Cu at 2.43 Å and 6 La at 3.07 Å.", "Formation energy: −0.152 eV per atom, from double hcp La (space group P6_3/mmc) and fcc Cu (space group Fm-3m).", "Magnetism: no moments. No lower state came from starting with parallel or opposed spins.", "Band gap (LDA): none, so it is a metal. The density of states at the Fermi level, averaged over about 0.1 eV, is 0.58 per eV per atom."]}, "run_times": {"this_calculation": ["LDA single point, 9 runs: from 4 s (3 atoms, 810 k-points, light settings) to 54 s (6 atoms, 500 k-points, spin-polarised, light settings) on 4 vCPUs (Intel Xeon), summing to 2.7 min.", "LDA relaxation, 2 runs (3 atoms): 26 s (810 k-points, 6 steps) and 50 s (4,608 k-points, 4 steps) on 4 vCPUs (Intel Xeon).", "LDA single point with band energies (3 atoms, 1,100 k-points, bands at 308 k-points): 9 s on 4 vCPUs (Intel Xeon).", "Together these used 17 vCPU-minutes."]}}